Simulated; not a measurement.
{"formula": "Na4La3AcSe8", "space_group": "R-3m", "property": "orbital make-up of the electronic states", "method": {"name": "r²SCAN+rVV10, with Löwdin's projections of the states", "program": "our DFT code", "known_error": "In our tests on 61 crystals, our DFT code and VASP agreed within 0.05 eV on a centre and 1 point on a share nine times in ten, but another choice of orbitals often changes a share by 10 to 60% of itself, and typically moves a centre by 0.1 eV, or by 0.3 for an early metal's d and 0.7 for a metal's p."}, "notes": ["Our DFT code projects the states on free atoms' orbitals, made orthogonal by Löwdin's method, and our own script averages over energy, so counts and shares are approximate.", "A shell's centre is the mean energy of the middle 80% of its filled states, over all its element's atoms, and its marks are the means around their 10% and 90% points. Its count includes its share of the bonds, so a formally empty shell has one too.", "The shares of the highest filled and the lowest empty state are means over any states that are degenerate with them. Those within 0.3 eV can differ, since a flatter band nearby can outweigh that state.", "The rest of the states lies in shells that aren't named, such as most elements' outer s, or in no orbital, as between the atoms. Most metals' empty p shells aren't projected on, so their neighbours' counts and shares take in part of that weight.", "The d shells of La and Ac are wide enough to take in part of the neighbours' states, so their weight in the filled states can be too high.", "The f shell of La is empty in the free atom, so its count is mixed in from other states, and its weight in the filled states depends much on the projection.", "The f shell of Ac is empty in the free atom, so its count is mixed in from other states, and its weight in the filled states depends much on the projection.", "r²SCAN puts the empty f levels of La too low, so their share of the lowest empty states can be too high.", "These states are calculated without spin–orbit coupling, which would split Se 4p.", "The remaining notes are on the crystal's structure and ground state.", "The gap in r²SCAN+rVV10 is typically 20 to 30% too narrow, by our tests."], "structure": {"cell": {"a": 8.773, "c": 20.553}, "sites": [["Na", "3a", 0, 0, 0], ["Na", "9e", 0.5, 0, 0], ["La", "9d", 0.5, 0, 0.5], ["Ac", "3b", 0, 0, 0.5], ["Se", "6c", 0, 0, 0.247], ["Se", "18h", 0.1633, 0.8367, 0.0851]], "relaxed_in": "r²SCAN+rVV10", "starting_structure": "a calculated one from the Alexandria database"}, "values": {"filled_shells": {"La 5d": {"electrons_per_atom": 1.8, "centre_eV": null, "lower_mark_eV": null, "upper_mark_eV": -0.8}, "La 4f": {"electrons_per_atom": 0.2, "centre_eV": -0.7, "lower_mark_eV": -3.2, "upper_mark_eV": -0.2}, "Ac 6d": {"electrons_per_atom": 1.9, "centre_eV": null, "lower_mark_eV": null, "upper_mark_eV": -0.8}, "Ac 5f": {"electrons_per_atom": 0.5, "centre_eV": -1.94, "lower_mark_eV": -10.7, "upper_mark_eV": -0.3}, "Se 4p": {"electrons_per_atom": 4.8, "centre_eV": -1.18, "lower_mark_eV": -2.2, "upper_mark_eV": -0.3}}, "shares_within_0.3_eV_of_the_valence_band_top_percent": {"Se 4p": 90, "La 4f": 4, "Ac 5f": 2, "La 5d": 1, "the rest": 2}, "shares_within_0.3_eV_of_the_conduction_band_bottom_percent": {"La 5d": 62, "Ac 6d": 16, "Se 4p": 9, "La 4f": 4, "the rest": 9}, "shares_of_the_highest_filled_state_percent": {"Se 4p": 90, "La 4f": 6, "Ac 5f": 2, "the rest": 2}, "shares_of_the_lowest_empty_state_percent": {"La 5d": 68, "Ac 6d": 15, "Se 4p": 8, "the rest": 9}}, "ground_state": {"method": "r²SCAN+rVV10", "program": "our DFT code", "energy_above_hull_meV_per_atom": 3, "magnetic_order": "none"}, "notes_on_the_results": {"notes": ["Part of La 5d lies far down, among the s bands, which pull its lower mark down to −10.2 eV, and can pull its centre too, which comes out at −2.29 eV, so neither is given as a value.", "Part of Ac 6d lies far down, among the s bands, which pull its lower mark down to −11.3 eV, and can pull its centre too, which comes out at −2.86 eV, so neither is given as a value.", "Energies are from the valence-band top, and states are counted down to −12 eV, or −17 for La 5d, Ac 6d and Se 4p. A shell may have gaps between its marks, so its centre is a mean and needn't be a level. Weight in a distant band can pull a mark far out, and the centre too."]}, "run_times": {"this_property": ["Our DFT code, r²SCAN+rVV10 single point with density of states (16 atoms, 4×4×4 k-mesh, 8×8×8 k-mesh for the density of states): 59 s on 16 vCPUs (Intel Xeon)."]}}